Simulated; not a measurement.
{"molecule": "Ti(NMe2)(OH)", "what": "The cross section and rate for the ionisation of (dimethylamido)(hydroxo)titanium by electrons, with its polarisability, in the gas", "formula": "C2H7NOTi", "ligands": {"NMe2": "dimethylamido", "OH": "hydroxo"}, "about": "Each species is calculated as one molecule in vacuum, in its lowest form found. Molecules are chosen to fill series, and some have never been made.", "series": ["The ions of M(NMe2)(OH), in the gas", "The ions of Ti(OH)X, in the gas", "The ions of Ti(NMe2)X, in the gas", "The ions of Ti(NMe2)ₙ(OH), in the gas", "The ions of Ti(NMe2)₂₋ₙ(OH)ₙ, in the gas", "The ions of Ti(NMe2)(OH)ₙ, in the gas"], "method": {"structure": "The lowest form found of the neutral, a triplet, from starts that the learned potential OrbMol-v2 proposed. It was relaxed in ωB97X-D3(BJ), in PySCF.", "cross_section": "The binary-encounter-Bethe (BEB) model of Kim and Rudd (Phys. Rev. A 50, 3954), a formula with no fitted constant, on the binding and kinetic energies of Hartree–Fock orbitals from PySCF 2.15.1. Those are in def2-TZVP. The level with the largest share (99%) of the orbital that ωB97X-D3(BJ)'s ion lacks is moved to ωB97M-V's vertical ionisation energy, as is any that lies above that, and the others keep Hartree–Fock's energies, which are often too deep. The rates depend strongly on those levels, so they're rougher than the peak. It's the total over all the ions that a collision gives, but leaves out excitation followed by autoionisation. Orbitals of like energies are listed together. Atoms beyond Ne have that basis uncontracted, and SBKJC core potentials, after Huo and Kim (Chem. Phys. Lett. 319, 576). Ionisation from those cores is left out.", "on_G₀W₀'s_levels": "The same sum, on ωB97X-D3(BJ)'s orbitals in that basis, with their binding energies from PySCF's G₀W₀ (density-fitted, by analytic continuation), and with no level moved. Each estimates a band of the photoelectron spectrum, without spin–orbit coupling, though beyond about 20 eV a real band often breaks up into satellites. Levels that DFT puts deeper than 40 eV only keep DFT's energies, and are marked so. A level's make-up is Löwdin's, in the free atoms' orbitals. Each spin has levels of its own, which only roughly stand for the ion's multiplets.", "dipole_and_polarisability": "ωB97M-V without its VV10 term, in PySCF, with all electrons in x2c-TZVPPall and diffuse functions. The polarisability is the electronic part alone, from the dipole in small static fields."}, "checks_against_measurements": ["On 1 measured peak cross section of a transition metal's compound, BEB on Hartree–Fock's levels is off by 0.30 Å² (2.0%), but that is too few to judge. BEB on G₀W₀'s levels is off by 9.7%.", "The rates, and the cross sections away from the peak, aren't checked.", "On 23 measured first photoelectron bands of transition metals' compounds (mostly closed shells), G₀W₀ is off by a mean of 0.25 eV (2.6%) and at most 0.7 eV, which passes the limit of 5% that was set beforehand. Their deeper levels aren't checked.", "On 16 measured polarisabilities (of hydrides, halides, three metallocenes and OsO4), ωB97M-V is off by a mean of 0.31 Å³ (3.6%), which passes the limit of 6% that was set beforehand, as do its trends. It had no case like this one, so this counts as unchecked."], "vertical_ionisation_energy_eV": {"ωB97M-V": 6.27, "PBE0-D3(BJ)": 6.3, "r²SCAN-D4": 6.31, "B2GP-PLYP-D3(BJ)": 6.24, "CCSD(T)": 6.3}, "Hartree–Fock_orbitals_[binding_eV,kinetic_eV,electrons]": [[7.3, 46.7, 1, "moved to the ionisation energy"], [8.9, 39.7, 1], [9.2, 41.1, 1], [11.0, 94.6, 1], [11.9, 45.1, 1], [12.0, 52.6, 1], [12.7, 56.9, 2], [12.9, 57.3, 2], [13.9, 34.6, 2], [14.6, 27.4, 2], [16.1, 34.3, 2], [16.6, 26.0, 2], [16.8, 34.4, 2], [17.7, 50.0, 2], [22.2, 40.2, 2], [25.8, 36.7, 2], [31.6, 47.3, 2], [34.1, 74.6, 2], [46.9, 65.7, 2], [47.9, 63.5, 1], [50.6, 65.1, 3], [77.6, 36.9, 1], [80.4, 37.0, 1], [305.9, 436.0, 4], [421.9, 601.9, 2], [558.0, 794.4, 2]], "BEB_cross_section_Å²": {"8 eV": 0.267, "10 eV": 0.696, "12 eV": 1.25, "15 eV": 2.5, "20 eV": 5.18, "30 eV": 9.16, "50 eV": 12.5, "70 eV": 13.4, "100 eV": 13.2, "200 eV": 10.8, "500 eV": 6.48, "1000 eV": 3.97}, "its_peak": {"eV": 78, "Å²": 13.5}, "BEB_rate_coefficient_for_Maxwellian_electrons_m³_per_s": {"kT = 2 eV": {"value": 8.7e-16, "with_the_methods'_highest_and_lowest_ionisation_energies": [8.5e-16, 8.9e-16]}, "kT = 3 eV": {"value": 4.4e-15, "with_the_methods'_highest_and_lowest_ionisation_energies": [4.4e-15, 4.5e-15]}, "kT = 5 eV": {"value": 2.2e-14, "with_the_methods'_highest_and_lowest_ionisation_energies": [2.1e-14, 2.2e-14]}, "kT = 10 eV": {"value": 9.7e-14, "with_the_methods'_highest_and_lowest_ionisation_energies": [9.7e-14, 9.7e-14]}}, "on_G₀W₀'s_levels": {"G₀W₀_levels_[binding_eV,kinetic_eV,electrons,make-up]": [[6.3, 51.4, 1, "49% Ti 3d, 45% Ti 4s"], [7.2, 99.9, 1, "92% Ti 3d"], [8.3, 43.2, 2, "66% N 2p"], [10.8, 51.2, 2, "35% N 2p, 31% O 2p"], [11.3, 57.2, 4, "75% O 2p"], [13.2, 34.7, 2, "50% C 2p, 32% H 1s"], [13.9, 28.1, 2, "59% C 2p, 38% H 1s"], [15.0, 37.1, 2, "46% C 2p, 26% N 2p"], [15.5, 26.5, 2, "53% C 2p, 26% H 1s"], [15.5, 41.3, 2, "32% C 2p, 29% O 2p"], [16.2, 44.3, 2, "36% O 2p, 22% C 2p"], [19.9, 41.3, 2, "32% H 1s, 24% C 2p"], [22.9, 38.0, 2, "47% C 2s, 32% H 1s"], [27.1, 48.0, 2, "40% N 2s, 28% C 2s"], [29.3, 75.1, 2, "73% O 2s"], [41.7, 64.3, 3, "98% Ti 3p", "DFT's"], [43.3, 64.6, 3, "98% Ti 3p", "DFT's"], [67.0, 36.5, 1, "98% Ti 3s", "DFT's"], [68.4, 36.7, 1, "98% Ti 3s", "DFT's"], [280.0, 435.5, 4, "99% C 1s", "DFT's"], [391.2, 601.4, 2, "100% N 1s", "DFT's"], [521.8, 793.8, 2, "100% O 1s", "DFT's"]], "BEB_cross_section_Å²": {"8 eV": 0.282, "10 eV": 0.959, "12 eV": 1.81, "15 eV": 3.46, "20 eV": 6.67, "30 eV": 11.1, "50 eV": 14.7, "70 eV": 15.6, "100 eV": 15.3, "200 eV": 12.3, "500 eV": 7.35, "1000 eV": 4.49}, "its_peak": {"eV": 76, "Å²": 15.6}, "BEB_rate_coefficient_for_Maxwellian_electrons_m³_per_s": {"kT = 2 eV": 1.2e-15, "kT = 3 eV": 5.9e-15, "kT = 5 eV": 2.8e-14, "kT = 10 eV": 1.2e-13}, "agreement": "Its first level, at 6.31 eV, is 1% above ωB97M-V's vertical ionisation energy. Its peak is 16% above that on Hartree–Fock's levels, and its rate at kT = 3 eV is 34% above theirs."}, "in_ωB97M-V": {"dipole_moment_D": 0.99, "mean_polarisability_Å³": 14.1}, "atoms_in_ωB97X-D3(BJ)_Å": "Ti 0.000 0.000 0.000; C -0.449 1.201 -2.315; N 0.607 0.367 -1.773; C 1.682 0.130 -2.701; H -0.943 0.750 -3.187; H -1.247 1.358 -1.560; H -0.098 2.204 -2.597; H 2.442 -0.501 -2.237; H 2.164 1.068 -3.015; H 1.329 -0.377 -3.612; O 0.496 -0.888 1.521; H 1.041 -1.423 2.091", "run_times": ["ωB97X-D3(BJ) relaxations of a neutral species, with its vibrations, and its single points in four functionals and with spin–orbit coupling, and its ions at that structure, its Hartree–Fock orbitals and its dipole in small fields, in PySCF (12 atoms): 3,957 s on 4 vCPUs (AMD EPYC).", "ωB97X-D3(BJ) single points of a neutral and its cation, with the neutral's Hartree–Fock orbitals and G0W0 levels, in PySCF (12 atoms): 153 s on 4 vCPUs (Intel Xeon)."]}